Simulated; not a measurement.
{"formula": "EuIrAgH6", "space_group": "F-43m", "property": "magnetic ordering temperature, exchange couplings and magnons", "method": {"name": "r²SCAN+U (U = 5.4 eV on Eu) linear response, with a classical Monte Carlo", "program": "The DFT code and UppASD 6.0.2", "known_error": "It gave 0.5 to 2.9 times the measured one, and came within a quarter for none."}, "notes": ["The spins are turned slightly, with all the electrons free to relax, and the energy is mapped on E = −Σ J e·e over pairs of unit vectors, so a positive J favours parallel spins.", "The magnons are from linear spin-wave theory without anisotropy.", "The Curie–Weiss temperature is much rougher than an ordering temperature, and can have the wrong sign where couplings compete.", "A coupling's neighbours are the number of such pairs that an atom of its first site has, on average.", "With the same couplings, quantum spins S would have mean-field and Curie–Weiss temperatures (S + 1)/S times as large as these classical ones.", "The model leaves out the spins' dipolar energy, which matters where they order at a few kelvin.", "With a U the couplings and magnons may still be too strong. Classical spins order too low, which can hide that in the temperature.", "The values leave out spin–orbit coupling.", "The remaining notes are on the crystal's structure and ground state.", "r²SCAN can make the volume of a compound of divalent Eu 5% too small.", "r²SCAN puts europium's filled 4f states too high, so the real gap may be much wider than r²SCAN's.", "With spin–orbit coupling a gap in r²SCAN is usually too narrow, so it needn't be nearer the real one than the gap without.", "r²SCAN can choose the wrong magnetic order, or give one to a crystal that really has none."], "structure": {"cell": {"a": 7.217}, "sites": [["Eu", "4a", 0, 0, 0], ["Ir", "4c", 0.25, 0.25, 0.25], ["Ag", "4b", 0.5, 0.5, 0.5], ["H", "24g", 0.018, 0.25, 0.25]], "relaxed_in": "r²SCAN", "starting_structure": "a calculated one, made by putting other elements into a structure from the Materials Project or the Crystallography Open Database and relaxing it with the learned potential PET-OMat"}, "values": {"curie_temperature_K": 5.1, "mean_field_temperature_K": 6.3, "curie_weiss_temperature_K": 6.3, "model_keeps_the_order": true, "magnon_bandwidth_meV": 0.62, "spin_wave_stiffness_meV_Å2": 2.2, "exchange_stiffness_pJ_per_m": 0.06, "mean_spins_with_what_they_induce_μB": {"Eu": 7.0}, "chief_couplings": [{"pair": "Eu–Eu", "distance_Å": 5.1, "neighbours": 12, "J_meV": 0.13}]}, "ground_state": {"method": "r²SCAN", "program": "dft", "energy_above_hull_meV_per_atom": 0, "magnetic_order": "ferromagnetic"}, "notes_on_the_results": {"notes": ["Europium's couplings are weak, so they can be sensitive to the PAW data, to the U, and to the orbitals on which that acts, which here are orthogonalised pseudo-atomic ones.", "In this calculation it is an insulator.", "All of one atom's couplings add up to: Eu +1.64 meV. The model fades them out between 7 and 14 Å, and each sum is of the faded ones, though the chief couplings are given whole.", "In the model this order is stable against every small turn, so no spiral, canting or other order lies lower.", "The response is on a k-mesh of 216 points, with a smearing of 0.05 eV."]}, "run_times": {"this_property": ["r²SCAN+U single point (9 atoms, 6×6×6 k-mesh, spin-polarised, light settings): 11 s on 4 vCPUs (Intel Xeon).", "r²SCAN+U single point with exchange couplings (9 atoms, 6×6×6 k-mesh, spin-polarised): 7.5 min on 4 vCPUs (Intel Xeon).", "UppASD, classical Heisenberg Monte Carlo temperature scan with the model's ground state and spin waves (1 spin and 67 couplings per cell, supercells of some thousands of spins): 71 s on 2 vCPUs (Intel Xeon).", "Together these used 33 vCPU-minutes."]}}